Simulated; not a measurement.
{"formula": "C8H10BrN3O2", "space_group": "Cc", "property": "band gap", "method": {"name": "HSE06, without phonons or spin–orbit coupling, but for the values that name the coupling", "program": "dft", "known_error": ""}, "notes": ["HSE06's band edges were sought on its k-mesh, at points where the ground state's bands lie at or near their edges, and where its own levels pointed to a narrower gap. So a place that symmetry doesn't fix is usually taken from those bands, and is only rough.", "Coordinates of k are in the reciprocal axes of the conventional cell."], "values": {"band_gap_eV": 3.13, "gap_type": "indirect", "valence_top_at": "zone-boundary point k = (0.5, 0.5, 0)", "conduction_bottom_at": "near k = (0.5, 0, −0.33)", "least_direct_gap_eV": 3.17, "least_direct_gap_at": "near k = (0.49, 0.05, −0.06)", "band_gap_with_spin_orbit_eV": 3.08}, "structure": {"cell": {"a": 5.008, "b": 28.739, "c": 6.796, "beta": 110.17}, "sites": [["C", "4a", 0, 0.0145, 0], ["C", "4a", 0.0194, 0.1913, 0.9955], ["C", "4a", 0.1848, 0.1726, 0.8871], ["C", "4a", 0.2417, 0.1255, 0.9016], ["C", "4a", 0.2404, 0.05, 0.0601], ["C", "4a", 0.4114, 0.3382, 0.612], ["C", "4a", 0.4473, 0.2579, 0.4902], ["C", "4a", 0.4807, 0.3847, 0.626], ["H", "4a", 0.109, 0.3065, 0.9818], ["H", "4a", 0.2659, 0.1937, 0.7878], ["H", "4a", 0.3037, 0.0375, 0.5864], ["H", "4a", 0.2812, 0.325, 0.6974], ["H", "4a", 0.3384, 0.2607, 0.9778], ["H", "4a", 0.3696, 0.1093, 0.8203], ["H", "4a", 0.3622, 0.0469, 0.228], ["H", "4a", 0.3875, 0.0429, 0.9775], ["H", "4a", 0.4127, 0.4087, 0.7213], ["H", "4a", 0.449, 0.4445, 0.021], ["O", "4a", 0.2164, 0.2458, 0.5021], ["O", "4a", 0.2476, 0.4746, 0.4296], ["N", "4a", 0.0936, 0.0294, 0.5351], ["N", "4a", 0.144, 0.2716, 0.9751], ["N", "4a", 0.1446, 0.0981, 0.0224], ["Br", "4a", 0.1025, 0.3878, 0.0173]], "relaxed_in": "r²SCAN+rVV10", "starting_structure": "a measured one from the Crystallography Open Database"}, "ground_state": {"method": "r²SCAN+rVV10", "program": "dft", "energy_above_hull_meV_per_atom": 182, "band_gap_eV": 2.36, "magnetic_order": "none"}, "notes_on_the_results": {"notes": ["The gap with spin–orbit coupling is HSE06's, less the 0.05 eV that the coupling takes from the gap in r²SCAN on this structure."]}, "run_times": {"this_property": ["HSE06 single point with band energies (48 atoms, 30 k-points, bands at 6 k-points): 75 s on 32 vCPUs (Intel Xeon).", "r²SCAN single point, 2 runs (48 atoms): 13 s (30 k-points) and 32 s (120 k-points) on 16 vCPUs.", "r²SCAN single point with band energies, 3 runs (48 atoms, 30 k-points): from 14 s (bands at 15 k-points) to 37 s (bands at 63 k-points) on 16 vCPUs, summing to 66 s.", "r²SCAN+SOC single point with band energies (48 atoms, 30 k-points, with a search for the band edges over many further k-points): 93 s on 16 vCPUs (AMD EPYC).", "Together these used 94 vCPU-minutes.", "Of these, the runs added for a study of the band edges with spin–orbit coupling (methods run: r²SCAN, r²SCAN+SOC) used 54 vCPU-minutes.", "A calculation may also rest on runs that weren't added for it."]}}